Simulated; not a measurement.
{"formula": "VS2F5", "space_group": "P1", "property": "Bader charges", "method": {"name": "r²SCAN+U+rVV10 (U = 1 eV on V), with Bader's analysis of the density", "program": "our DFT code", "known_error": "In our tests on over 100 crystals, our DFT code's and VASP's mean charges of an element differed by 0.01 e in the median, and by about 0.3 e at most, in perchlorates, where our DFT code's match a calculation with all the electrons."}, "notes": ["Sites are numbered by element in the order of the structure's list, and are given only where an element's atoms differ by 0.05 e or more.", "A Bader charge is not an oxidation state: in a salt it's usually smaller, and in an alloy it also counts how the atoms share the space.", "Our own script averages the atoms' charges, and gives any maximum of the density on a bond between two like atoms of a non-metal or metalloid to those atoms.", "Electrons between the atoms, as in an electride, count as an atom's unless the density has a maximum there.", "The remaining notes are on the crystal's structure and ground state.", "r²SCAN+U+rVV10 can choose the wrong magnetic order, or give one to a crystal that really has none.", "A U can give moments to a compound with one d electron that really has none, as it does the metal SrVO₃, and VO₂, whose ions really pair."], "caution": "The crystal's structure or ground state is in some doubt; see the notes after the results.", "values": {"mean_charges_e": {"V": 2.41, "S": 0.35, "F": -0.62}, "charges_of_unlike_sites_e": {"S1": 0.16, "S2": 0.54, "F1": -0.59, "F2": -0.62, "F3": -0.71, "F4": -0.61, "F5": -0.58}, "mean_basin_volumes_Å3": {"V": 6.7, "S": 22.4, "F": 14.7}}, "structure": {"cell": {"a": 3.857, "b": 5.952, "c": 6.186, "alpha": 71.76, "beta": 74.06, "gamma": 75.18}, "sites": [["V", "1a", 0, 0, 0], ["S", "1a", 0.5135, 0.4983, 0.5061], ["S", "1a", 0.7648, 0.6682, 0.5996], ["F", "1a", 0.1111, 0.6864, 0.0672], ["F", "1a", 0.1152, 0.0607, 0.6925], ["F", "1a", 0.5009, 0.9978, 0.0088], ["F", "1a", 0.8513, 0.9341, 0.3677], ["F", "1a", 0.8778, 0.2956, 0.0249]], "relaxed_in": "r²SCAN+U+rVV10 (U = 1 eV on V)", "starting_structure": "a calculated one from the Alexandria database"}, "ground_state": {"method": "r²SCAN+U+rVV10", "program": "our DFT code", "energy_above_hull_meV_per_atom": 137, "magnetic_order": "antiferromagnetic"}, "notes_on_the_results": {"notes": ["The basins leave out 2% of the cell, where the density is under 0.001 electrons per bohr³.", "The remaining notes are on the crystal's structure and ground state.", "The crystal comes out as a metal with its U, which suits insulators: a U favours moments, and an order of charges or orbitals that would open a gap can be missed."]}, "run_times": {"this_property": ["Our DFT code, r²SCAN+U+rVV10 single point with Bader charges (32 atoms, 224 k-points, spin-polarised): 6.8 min on 16 vCPUs (AMD EPYC)."]}}